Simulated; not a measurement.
{"formula": "BaFeIrAs2", "space_group": "I-4m2", "property": "Bader charges", "method": {"name": "r²SCAN, with Bader's analysis of the density", "program": "our DFT code", "known_error": "In our tests on over 100 crystals, our DFT code's and VASP's mean charges of an element differed by 0.01 e in the median, and by about 0.3 e at most, in perchlorates, where our DFT code's match a calculation with all the electrons."}, "notes": ["A Bader charge is not an oxidation state: in a salt it's usually smaller, and in an alloy it also counts how the atoms share the space.", "Our own script averages the atoms' charges, and gives any maximum of the density on a bond between two like atoms of a non-metal or metalloid to those atoms.", "Electrons between the atoms, as in an electride, count as an atom's unless the density has a maximum there.", "The values leave out spin–orbit coupling.", "The remaining notes are on the crystal's structure and ground state.", "r²SCAN puts the magnetic metals Cr, Fe and Co too low in energy beside many of their compounds, so one that has been made can seem unstable, most of all where that element is among its competing phases.", "r²SCAN can give a metal moments that are too large, or that the real one lacks, and can choose the wrong order."], "values": {"mean_charges_e": {"Ba": 1.31, "Fe": 0.65, "Ir": -0.67, "As": -0.64}, "mean_basin_volumes_Å3": {"Ba": 26.2, "Fe": 12.2, "Ir": 22.0, "As": 23.1}}, "structure": {"cell": {"a": 4.046, "c": 13.026}, "sites": [["Ba", "2a", 0, 0, 0], ["Fe", "2c", 0, 0.5, 0.25], ["Ir", "2d", 0, 0.5, 0.75], ["As", "4e", 0, 0, 0.3557]], "relaxed_in": "r²SCAN", "starting_structure": "a calculated one, made by putting other elements into a structure from the Materials Project or the Crystallography Open Database and relaxing it with the learned potential PET-OMat"}, "ground_state": {"method": "r²SCAN", "program": "our DFT code", "energy_above_hull_meV_per_atom": 62, "magnetic_order": "antiferromagnetic"}, "run_times": {"this_property": ["Our DFT code, r²SCAN single point with Bader charges (10 atoms, 420 k-points, spin-polarised): 60 s on 16 vCPUs (AMD EPYC)."]}}